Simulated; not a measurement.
{"formula": "Na2Li8U11W2O44", "space_group": "P-1", "property": "spin–orbit splittings at the band edges", "method": {"name": "r²SCAN with spin–orbit coupling", "program": "dft", "known_error": "In our tests on 11 semiconductors with no atom heavier than tellurium, r²SCAN's split-off energies were typically 5% under the measured ones (in Carrier and Wei, arXiv:cond-mat/0403409), while its gaps are usually too narrow, and its spin splittings have had only one test against measurement (Sakano et al., arXiv:1205.3005)."}, "notes": ["The bands, and so the gap, were made self-consistent with spin–orbit coupling, with no atom moved.", "The crystal has an inversion, which with time reversal keeps every level twofold, so no band's spins are split.", "Coordinates of k are in the reciprocal axes of the conventional cell.", "The remaining notes are on the crystal's structure and ground state.", "Where empty 5f levels set the gap, that in r²SCAN can be far narrower than a hybrid functional's, and we haven't tested it against measurement.", "With spin–orbit coupling a gap in r²SCAN is usually too narrow, so it needn't be nearer the real one than the gap without."], "caution": "The crystal's structure or ground state is in some doubt; see the notes after the results.", "values": {"r²SCAN_gap_without_the_coupling_eV": 1.64, "r²SCAN_gap_with_the_coupling_eV": 1.29, "valence_top_at": "zone-boundary point k = (0, 0, 0.5)", "conduction_bottom_at": "zone-boundary point k = (0.5, 0, −0.5)", "valence_spin_splitting_meV": 0, "valence_spin_splitting_coefficient_α_eV_Å": 0, "conduction_spin_splitting_meV": 0, "conduction_spin_splitting_coefficient_α_eV_Å": 0}, "structure": {"cell": {"a": 6.942, "b": 11.235, "c": 12.112, "alpha": 99.46, "beta": 106.24, "gamma": 90.15}, "sites": [["Na", "2i", 0.4915, 0.1963, 0.0065], ["Li", "2i", 0.0141, 0.644, 0.9803], ["Li", "2i", 0.2292, 0.3796, 0.5155], ["Li", "2i", 0.2931, 0.7706, 0.489], ["Li", "2i", 0.318, 0.0694, 0.5008], ["U", "1a", 0, 0, 0], ["U", "2i", 0.1941, 0.6443, 0.7197], ["U", "2i", 0.2062, 0.2696, 0.7334], ["U", "2i", 0.2796, 0.8561, 0.2406], ["U", "2i", 0.2885, 0.2185, 0.2553], ["U", "2i", 0.3035, 0.5437, 0.2776], ["W", "2i", 0.2163, 0.9573, 0.7235], ["O", "2i", 0.0244, 0.8365, 0.7218], ["O", "2i", 0.0283, 0.0786, 0.7269], ["O", "2i", 0.1376, 0.7121, 0.309], ["O", "2i", 0.1383, 0.5066, 0.1262], ["O", "2i", 0.1487, 0.3887, 0.3278], ["O", "2i", 0.1477, 0.8083, 0.0802], ["O", "2i", 0.1611, 0.2222, 0.0973], ["O", "2i", 0.1639, 0.651, 0.5649], ["O", "2i", 0.195, 0.2146, 0.579], ["O", "2i", 0.1982, 0.4486, 0.6876], ["O", "2i", 0.2159, 0.0264, 0.1756], ["O", "2i", 0.212, 0.9932, 0.937], ["O", "2i", 0.2153, 0.935, 0.5779], ["O", "2i", 0.2239, 0.6559, 0.877], ["O", "2i", 0.2313, 0.3102, 0.889], ["O", "2i", 0.4002, 0.9178, 0.3976], ["O", "2i", 0.4091, 0.1939, 0.4058], ["O", "2i", 0.408, 0.8448, 0.7824], ["O", "2i", 0.4119, 0.0895, 0.7881], ["O", "2i", 0.4545, 0.6938, 0.228], ["O", "2i", 0.4664, 0.5908, 0.4265], ["O", "2i", 0.4719, 0.3788, 0.2521]], "relaxed_in": "r²SCAN", "starting_structure": "a calculated one from the Materials Project"}, "ground_state": {"method": "r²SCAN", "program": "dft", "energy_above_hull_meV_per_atom": 0, "magnetic_order": "none"}, "notes_on_the_results": {"notes": ["Without the coupling, neither edge is a threefold level that lies clear of the other bands, so no split-off energy is given.", "The remaining notes are on the crystal's structure and ground state.", "The ground state's band edges weren't searched for again with spin–orbit coupling, so its gap with that may be too wide."]}, "run_times": {"this_property": ["r²SCAN+SOC single point with band energies (67 atoms, 12 k-points, with a search for the band edges over many further k-points): 1.7 min on 16 vCPUs (AMD EPYC)."]}}